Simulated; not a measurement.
{"formula": "CsOH", "space_group": "Cmc2_1", "property": "relaxed structure and ground state", "method": {"name": "optB86b-vdW", "program": "VASP 6.6.1", "in_general": "The crystal is relaxed with density functional theory in VASP, a plane-wave PAW code, using optB86b-vdW, a nonlocal van der Waals functional, with spin. DFT starts from a learned potential's guess (PET-MAD or PET-OMat) where that lies near the starting structure, and from the starting structure too where the guess goes far. A few collinear magnetic orders are tried wherever a moment survives, and the relaxation keeps the starting symmetry unless such an order lowers it. All this is at 0 K, for perfectly ordered crystals, without zero-point energy, spin–orbit coupling or a Hubbard U. VASP gives the energies, forces and stresses, and our own optimiser moves the atoms and the cell, with the stress corrected for the finite cutoff.", "caveats": ["At room temperature it is in Cmcm, with each H in one of two places at random. This is an ordered model of it."]}, "values": {"volume_Å3_per_atom": 18.07, "density_g_per_cm3": 4.59, "formation_energy_eV_per_atom": -1.412, "band_gap_eV": 3.94, "least_direct_gap_eV": 3.94, "magnetic_order": "none"}, "structure": {"cell": {"a": 4.324, "b": 11.357, "c": 4.415}, "sites": [["Cs", "4a", 0, 0.1395, 0], ["O", "4a", 0, 0.4074, 0.0279], ["H", "4a", 0, 0.468, 0.8683]], "relaxed_in": "optB86b-vdW", "starting_structure": "a calculated one from the Materials Project", "before_relaxation": {"space_group": "Cmc2_1", "cell": {"a": 4.322, "b": 11.383, "c": 4.504}, "sites": [["Cs", "4a", 0, 0.1384, 0], ["O", "4a", 0, 0.4083, 0.0287], ["H", "4a", 0, 0.467, 0.8709]]}}, "notes_on_the_results": {"notes": ["Relaxed CsOH: space group Cmc2_1, 6 atoms in the primitive cell, 18.07 Å³ per atom, 4.59 g/cm³", "Neighbours: Cs has 7 O (3 at 3.05, 2 at 3.22 and 2 at 3.41 Å). O has 1 H at 0.99 Å and 7 Cs (3 at 3.05, 2 at 3.22 and 2 at 3.41 Å). H has 1 O at 0.99 Å, and faces 1 O at 2.06 Å (O–H···O 179°). The shortest Cs–Cs distance is 3.86 Å.", "Formation energy: −1.412 eV per atom, from bcc Cs (space group Im-3m), O₂ molecules and H₂ molecules.", "Magnetism: no moments survive from a start with parallel spins.", "Band gap (optB86b-vdW): 3.94 eV, direct, at Γ."]}, "run_times": {"this_calculation": ["VASP, optB86b-vdW single point, 2 runs (6 atoms): 23 s (48 k-points, spin-polarised, light settings) and 25 s (200 k-points) on 16 vCPUs.", "The learned potential PET-OMat, finite-difference Hessian to precondition DFT's relaxation (6 atoms): 9 s on 4 vCPUs (AMD EPYC).", "VASP, optB86b-vdW relaxation (6 atoms, 48 k-points, 5 steps): 91 s on 16 vCPUs (AMD EPYC).", "VASP, optB86b-vdW single point with band energies (6 atoms, 100 k-points, bands at 118 k-points): 39 s on 16 vCPUs (Intel Xeon).", "Together these used 48 vCPU-minutes."]}}